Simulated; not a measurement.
{"formula": "Ba3AlF9", "space_group": "Pnma", "property": "effective masses", "method": {"name": "r²SCAN without spin–orbit coupling or phonons, as the bare bands' conductivity masses, averaged over each edge's carriers at 300 K", "program": "The DFT code and BoltzTraP2 26.3.1", "known_error": "We have no test on bands as narrow as its holes', whose masses depend strongly on the functional, and whose real carriers often hop as small polarons, while in our tests the electrons' masses of 12 semiconductors were 8% off HSE06's."}, "notes": ["A carrier's mass is the harmonic mean over directions.", "The distance to the next band is the least at one k-point, among the states within 0.1 eV of the edge.", "Values are capped at 50 mₑ. A heavier mass is only rough, and the interpolation's noise can make it far too light.", "The remaining notes are on the crystal's structure and ground state.", "The gap of a halide in r²SCAN is typically 25 to 35% too narrow, by our tests."], "values": {"electron_mass_mₑ": 0.5, "electron_masses_by_direction_mₑ": {"along b": 0.48, "along c": 0.49, "along a": 0.54}, "electron_density_of_states_mass_mₑ": 0.5, "effective_density_of_conduction_states_at_300_K_per_cm3": 8.9e+18, "conduction_bottom_at": "Γ", "distance_to_the_next_conduction_band_eV": 0.42, "hole_mass_mₑ": 3.7, "hole_masses_by_direction_mₑ": {"along b": 1.2, "along c": "over 50", "along a": "over 50"}, "hole_density_of_states_mass_mₑ": 10, "effective_density_of_valence_states_at_300_K_per_cm3": 8.1e+20, "valence_top_at": "Γ", "distance_to_the_next_valence_band_eV": 0.0}, "structure": {"cell": {"a": 10.072, "b": 5.543, "c": 14.835}, "sites": [["Ba", "4c", 0.053, 0.25, 0.1015], ["Ba", "4c", 0.1699, 0.25, 0.5429], ["Ba", "4c", 0.2653, 0.25, 0.8202], ["Al", "4c", 0.4788, 0.25, 0.1682], ["F", "4c", 0.1381, 0.25, 0.275], ["F", "4c", 0.3281, 0.25, 0.1011], ["F", "4c", 0.3601, 0.25, 0.6523], ["F", "8d", 0.0458, 0.0179, 0.4071], ["F", "8d", 0.0812, 0.5192, 0.7413], ["F", "8d", 0.1491, 0.0032, 0.9567]], "relaxed_in": "r²SCAN", "starting_structure": "a measured one from the Crystallography Open Database"}, "ground_state": {"method": "r²SCAN", "program": "dft", "energy_above_hull_meV_per_atom": 8, "magnetic_order": "none"}, "notes_on_the_results": {"notes": ["Holes, whose edge lies at Γ: 1.25 mₑ along b, 1400 along c and 2600 along a, with a harmonic mean of 3.74. Their density-of-states mass, with all bands and valleys, is 10.2 mₑ. Two bands meet at the edge."]}, "run_times": {"this_property": ["r²SCAN single point with band energies, 6 runs (52 atoms, 12 k-points): from 20 s (bands at 18 k-points) to 2.0 min (bands at 320 k-points) on 16 vCPUs (AMD EPYC), summing to 7.5 min.", "r²SCAN single point with band energies (52 atoms, 12 k-points, bands at 1 k-point): 36 s on 4 vCPUs (AMD EPYC).", "BoltzTraP2, band interpolation and Boltzmann transport (52 atoms, 12 bands, 262 irreducible k-points): 7 s on 4 vCPUs (AMD EPYC).", "Together these used 2.1 vCPU-hours."]}}